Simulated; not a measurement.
{"material": "amorphous In₇₈Zn₂₂ oxide", "family": "amorphous oxide semiconductors", "design": {"base": "In", "second": "Zn", "second_percent": 22, "third": null, "third_percent": 0, "fourth": null, "fourth_percent": 0}, "nominal_atomic_percent": {"In": 32.64, "O": 58.16, "Zn": 9.21}, "method": "One cell of this glass, which learned potentials quenched from the melt and DFT then relaxed. One cell's values scatter about the glass's. Springs kept the hot anions from pairing. So fast a quench leaves more disorder than a real glass has, and the composition may really crystallise or unmix. VASP then calculated the cells in r²SCAN+rVV10 at one k-point, without spin. A cell counts as relaxed if no force is over 0.15 eV/Å. A learned potential proposes how the ions follow a strain or a field, and directions in which it slides are pinned. That can leave one cell's modulus a fifth too high. The moduli are Voigt's averages, an upper bound. Neighbours are counted within 1.32 times the cation's usual distance to its three nearest anions, and their means are over the cations. The mean bond length averages each kind of bond's median. The formation energy is from the elements' crystals and molecules, whose runs had their own cutoff and k-meshes, with no correction. The electrons' responses are plain r²SCAN's. ε∞ is from our DFT code, by perturbation theory on a 3×3×3 mesh, with the cells as VASP had relaxed them. The ions' part of κ is VASP's, with Born charges from a finite field at one k-point. The spectrum is VASP's, of independent electrons on a 3×3×3 mesh, with the empty bands raised by HSE06's shift. Tauc's line is fitted where α is 30,000 to 200,000 per cm, and no gap is given where it ends well below the cells' lowest transitions. The index is at 633 nm, from our DFT code's ε∞, with that spectrum's dispersion.", "check_against_measurements": {"summary": "Against measurements on dense films and bulk glasses of oxides and oxynitrides, this method's mean error, and its root-mean-square error in a change, were: density 1% low and 5% (45 cases); Young's modulus 18% low and 21% (29 cases); index 1% high and 3% (34 cases); dielectric constant κ 3% low and 37% (76 cases); Tauc gap 13% low and 23% (31 cases, and 1 with no value). Over amorphous materials of all sorts, they were 1% high and 2% for 50 bond lengths, and 1% high and 13% for 53 coordination numbers. No formation energy or thermal conductivity was compared. Those cases had ε∞ from VASP's finite field at one k-point, so the index and κ with our DFT code's ε∞ haven't been compared with measurements.", "properties": {"density": {"bar": "met", "least_change_taken_as_resolved": "12%"}, "Young's modulus": {"bar": "missed, with an error in a change of 21% (23% among films), against a bar of 11% and 64% for predicting no change", "least_change_taken_as_resolved": "26%"}, "refractive index": {"bar": "missed, with an error in a change of 4.1% among films, against a bar of 3.5% and 19% for predicting no change", "least_change_taken_as_resolved": "7%"}, "dielectric constant κ": {"bar": "missed, with an error in a change of 37% (45% among films), against a bar of 15% and 90% for predicting no change", "least_change_taken_as_resolved": "57%"}, "mean bond length": {"bar": "missed, with an error in a change of 2.7% among films, against a bar of 2% and 22% for predicting no change", "least_change_taken_as_resolved": "4%"}, "mean coordination number": {"bar": "missed, with an error in a change of 13% (15% among films), against a bar of 10% and 69% for predicting no change", "least_change_taken_as_resolved": "17%"}}}, "atoms_in_the_cell": {"In": 32, "O": 57, "Zn": 9}, "density_g_per_cm3": 6.68, "youngs_modulus_gpa": 99.289, "mean_coordination": 5.268, "mean_bond_length_angstrom": 2.127, "formation_energy_ev_per_atom": -1.737, "static_dielectric_constant": 15.695, "refractive_index": 2.208, "bulk_modulus_gpa": 108.887, "shear_modulus_gpa": 36.828, "electronic_dielectric_constant": 4.524, "hse06_gap_between_levels_at_gamma_ev": 2.1, "failures": [], "structure_from_the_learned_potential": {"cubic_cell_side_angstrom": 10.911, "positions_angstrom": {"In": [[2.494, 3.268, 2.372], [2.015, 1.898, 9.674], [9.595, 2.839, 8.662], [4.84, 0.946, 4.856], [6.706, 0.831, 7.555], [5.659, 8.372, 3.635], [5.358, 7.111, 9.177], [9.575, 3.063, 2.095], [9.633, 0.104, 0.32], [0.194, 3.778, 4.763], [3.196, 7.733, 0.65], [0.313, 0.306, 3.067], [4.138, 4.26, 10.55], [0.065, 6.173, 2.498], [0.04, 7.649, 5.601], [5.947, 3.255, 2.725], [4.994, 3.86, 7.564], [6.842, 2.12, 10.649], [8.02, 5.974, 4.28], [7.635, 3.224, 5.553], [8.168, 6.235, 7.735], [2.123, 7.872, 8.548], [7.096, 9.178, 10.195], [10.118, 9.738, 7.986], [8.411, 5.439, 0.209], [7.235, 0.279, 2.779], [7.522, 9.009, 6.123], [2.722, 6.24, 4.588], [1.812, 4.511, 7.35], [1.638, 0.742, 6.581], [8.754, 8.492, 2.414], [0.894, 5.015, 10.406]], "O": [[7.086, 8.144, 8.356], [1.151, 6.09, 8.659], [1.41, 7.786, 3.98], [7.636, 3.736, 1.287], [6.521, 4.489, 4.292], [3.685, 6.261, 10.112], [8.635, 5.083, 6.091], [3.121, 10.723, 5.405], [1.309, 6.677, 0.864], [1.803, 8.881, 10.385], [3.671, 5.206, 6.22], [6.03, 5.669, 7.728], [10.55, 9.599, 1.757], [4.684, 4.54, 1.637], [10.327, 4.513, 0.809], [4.279, 7.385, 2.312], [0.976, 8.9, 7.155], [0.229, 10.745, 5.068], [9.225, 1.034, 2.27], [3.97, 8.008, 4.948], [4.859, 8.905, 10.383], [0.652, 2.415, 2.955], [2.863, 0.447, 8.342], [8.991, 4.975, 9.17], [3.458, 0.807, 0.11], [5.777, 3.476, 9.585], [2.303, 10.526, 2.481], [4.013, 2.196, 3.251], [9.519, 9.323, 9.908], [0.622, 3.405, 8.935], [6.739, 1.745, 4.183], [5.781, 10.316, 6.279], [5.44, 2.202, 6.493], [7.914, 2.536, 7.521], [0.612, 0.916, 0.019], [1.724, 4.936, 3.314], [6.282, 0.253, 9.491], [9.297, 7.95, 6.867], [3.239, 3.596, 8.652], [9.687, 7.306, 3.92], [6.013, 1.47, 1.477], [6.595, 7.327, 5.378], [8.806, 1.759, 10.253], [8.46, 10.652, 6.943], [2.275, 3.549, 0.32], [9.521, 7.075, 1.033], [9.481, 2.447, 4.963], [7.753, 9.897, 1.083], [5.167, 10.386, 3.222], [9.694, 4.702, 3.426], [10.743, 0.881, 7.748], [1.538, 2.825, 6.071], [4.002, 7.952, 7.708], [6.708, 6.675, 10.797], [7.082, 7.052, 2.674], [0.863, 5.66, 5.788], [7.714, 9.519, 3.983]], "Zn": [[4.169, 0.591, 1.913], [5.012, 6.662, 6.286], [10.904, 8.247, 0.228], [5.707, 6.234, 1.536], [4.064, 9.42, 6.507], [4.276, 10.647, 9.607], [2.587, 9.342, 3.992], [1.894, 10.533, 0.57], [9.71, 0.869, 5.93]]}}, "structure_relaxed_by_dft": {"cubic_cell_side_angstrom": 10.875, "positions_angstrom": {"In": [[2.471, 3.231, 2.353], [1.993, 1.902, 9.615], [9.559, 2.831, 8.62], [4.808, 0.939, 4.849], [6.666, 0.821, 7.542], [5.653, 8.333, 3.626], [5.337, 7.088, 9.131], [9.535, 3.051, 2.1], [9.594, 0.104, 0.322], [0.19, 3.777, 4.751], [3.189, 7.705, 0.647], [0.311, 0.284, 3.068], [4.107, 4.23, 10.518], [0.087, 6.176, 2.506], [0.07, 7.688, 5.566], [5.917, 3.248, 2.731], [4.979, 3.845, 7.54], [6.818, 2.112, 10.62], [8.013, 5.954, 4.275], [7.599, 3.218, 5.547], [8.164, 6.225, 7.72], [2.109, 7.858, 8.519], [7.074, 9.125, 10.176], [10.088, 9.718, 7.972], [8.384, 5.432, 0.229], [7.208, 0.278, 2.784], [7.506, 8.979, 6.117], [2.728, 6.207, 4.55], [1.807, 4.509, 7.315], [1.616, 0.707, 6.551], [8.733, 8.467, 2.411], [0.862, 5.004, 10.363]], "O": [[7.063, 8.133, 8.308], [1.131, 6.087, 8.622], [1.419, 7.75, 3.911], [7.596, 3.73, 1.296], [6.489, 4.494, 4.288], [3.68, 6.231, 10.081], [8.629, 5.055, 6.088], [3.092, 10.674, 5.37], [1.322, 6.647, 0.858], [1.797, 8.861, 10.346], [3.676, 5.155, 6.17], [6.027, 5.64, 7.709], [10.523, 9.566, 1.75], [4.662, 4.524, 1.633], [10.284, 4.483, 0.811], [4.266, 7.352, 2.312], [1.006, 8.925, 7.122], [0.186, 10.659, 5.062], [9.186, 1.027, 2.269], [3.962, 7.965, 4.933], [4.821, 8.872, 10.355], [0.642, 2.383, 2.96], [2.866, 0.446, 8.295], [8.974, 4.968, 9.159], [3.454, 0.849, 0.096], [5.746, 3.449, 9.552], [2.3, 10.502, 2.457], [3.997, 2.19, 3.254], [9.479, 9.273, 9.882], [0.61, 3.411, 8.886], [6.714, 1.742, 4.188], [5.752, 10.271, 6.253], [5.396, 2.178, 6.482], [7.863, 2.536, 7.513], [0.6, 0.911, 10.866], [1.716, 4.895, 3.305], [6.266, 0.236, 9.478], [9.295, 7.938, 6.856], [3.217, 3.584, 8.618], [9.661, 7.305, 3.926], [5.995, 1.466, 1.484], [6.596, 7.291, 5.361], [8.779, 1.755, 10.217], [8.425, 10.633, 6.94], [2.24, 3.537, 0.314], [9.501, 7.053, 1.038], [9.441, 2.452, 4.941], [7.722, 9.868, 1.092], [5.14, 10.338, 3.216], [9.66, 4.704, 3.413], [10.709, 0.889, 7.736], [1.515, 2.804, 6.057], [3.979, 7.899, 7.674], [6.704, 6.699, 10.75], [7.073, 7.022, 2.652], [0.873, 5.674, 5.763], [7.696, 9.489, 3.985]], "Zn": [[4.159, 0.582, 1.896], [5.013, 6.613, 6.248], [0.005, 8.215, 0.221], [5.695, 6.204, 1.522], [4.037, 9.379, 6.491], [4.264, 10.622, 9.568], [2.628, 9.292, 3.936], [1.901, 10.511, 0.548], [9.655, 0.876, 5.907]]}}, "run_times": ["melt and quench on the learned potential PET-MAD-S 1.6, 5 runs (98 atoms): 2,101 to 2,844 s each on 16 vCPUs (AMD EPYC, Intel Xeon).", "melt and quench on the learned potential PET-MAD-S 1.6 (98 atoms): 6,493 s on 4 vCPUs (AMD EPYC).", "r²SCAN response to a field in our DFT code, 4 runs (98 atoms): 29 to 30 s each on one H100."]}